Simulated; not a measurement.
{"formula": "CoNi2Ir3", "space_group": "C2/m", "property": "Bader charges", "method": {"name": "r²SCAN, with Bader's analysis of the density", "program": "our DFT code", "known_error": "In our tests on over 100 crystals, our DFT code's and VASP's mean charges of an element differed by 0.01 e in the median, and by about 0.3 e at most, in perchlorates, where our DFT code's match a calculation with all the electrons."}, "notes": ["A Bader charge is not an oxidation state: in a salt it's usually smaller, and in an alloy it also counts how the atoms share the space.", "Our own script averages the atoms' charges, and gives any maximum of the density on a bond between two like atoms of a non-metal or metalloid to those atoms.", "Electrons between the atoms, as in an electride, count as an atom's unless the density has a maximum there.", "The values leave out spin–orbit coupling.", "The remaining notes are on the crystal's structure and ground state.", "r²SCAN puts the magnetic metals Cr, Fe and Co too low in energy beside many of their compounds, so one that has been made can seem unstable, most of all where that element is among its competing phases.", "r²SCAN can give a metal moments that are too large, or that the real one lacks, and can choose the wrong order."], "structure": {"cell": {"a": 11.37, "b": 2.648, "c": 5.189, "beta": 101.39}, "sites": [["Co", "2a", 0, 0, 0], ["Ni", "4i", 0.3348, 0, 0.6679], ["Ir", "2c", 0, 0, 0.5], ["Ir", "4i", 0.333, 0, 0.1663]], "relaxed_in": "r²SCAN", "starting_structure": "a calculated one from the Alexandria database"}, "values": {"mean_charges_e": {"Co": 0.48, "Ni": 0.25, "Ir": -0.33}, "mean_basin_volumes_Å3": {"Co": 10.0, "Ni": 10.4, "Ir": 15.3}}, "ground_state": {"method": "r²SCAN", "program": "our DFT code", "energy_above_hull_meV_per_atom": 34, "magnetic_order": "ferromagnetic"}, "run_times": {"this_property": ["Our DFT code, r²SCAN single point with Bader charges (6 atoms, 1,280 k-points, spin-polarised): 61 s on 16 vCPUs (AMD EPYC)."]}}